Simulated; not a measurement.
{"formula": "LiRa4Bi3O12", "space_group": "Im-3m", "property": "spin–orbit splittings at the band edges", "method": {"name": "r²SCAN with spin–orbit coupling", "program": "dft", "known_error": "In our tests on 11 semiconductors with no atom heavier than tellurium, r²SCAN's split-off energies were typically 5% under the measured ones (in Carrier and Wei, arXiv:cond-mat/0403409), while its gaps are usually too narrow, and its spin splittings have had only one test against measurement (Sakano et al., arXiv:1205.3005)."}, "notes": ["The bands, and so the gap, were made self-consistent with spin–orbit coupling, with no atom moved.", "The crystal has an inversion, which with time reversal keeps every level twofold, so no band's spins are split.", "The remaining notes are on the crystal's structure and ground state.", "Nearly all the compounds of Ra from which the hull is built are copies of like elements' compounds, so a missing competing phase is likelier than usual."], "structure": {"cell": {"a": 8.614}, "sites": [["Li", "2a", 0, 0, 0], ["Ra", "8c", 0.25, 0.25, 0.25], ["Bi", "6b", 0, 0.5, 0.5], ["O", "12d", 0.25, 0, 0.5], ["O", "12e", 0.2652, 0, 0]], "relaxed_in": "r²SCAN", "starting_structure": "a guess, made by putting other elements into another crystal's structure, with its cell estimated from like compounds, by learned potentials and a fit to DFT's volumes"}, "values": {"r²SCAN_gap_without_the_coupling_eV": 0.86, "r²SCAN_gap_with_the_coupling_eV": 0.89, "valence_top_at": "H", "conduction_bottom_at": "Γ", "valence_spin_splitting_meV": 0, "valence_spin_splitting_coefficient_α_eV_Å": 0, "conduction_spin_splitting_meV": 0, "conduction_spin_splitting_coefficient_α_eV_Å": 0}, "ground_state": {"method": "r²SCAN", "program": "dft", "energy_above_hull_meV_per_atom": 0, "magnetic_order": "none"}, "notes_on_the_results": {"notes": ["Without the coupling, the valence edge at H is a threefold level. With it, the second pair of levels there lies under 1 meV lower than the first, and the third 25 meV lower. The closest fit to one threefold level has a split-off energy of 25 meV. That doesn't count as a value, since without the coupling another level lies 474 meV lower, and the coupling here may be strong enough to mingle the two.", "Without the coupling, the conduction edge isn't a threefold level that lies clear of the other bands, so it gets no split-off energy.", "The remaining notes are on the crystal's structure and ground state.", "At its size, the gap in r²SCAN is typically 20 to 40% too narrow, by our tests, and can be under half the real one."]}, "run_times": {"this_property": ["r²SCAN+SOC single point with band energies (20 atoms, 4×4×4 k-mesh, with a search for the band edges over many further k-points): 1.8 min on 16 vCPUs (AMD EPYC)."]}}